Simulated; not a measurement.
{"material": "amorphous SiO₂/largely crystalline HfO₂ with an oxide layer of 50% Ge and 50% Ra", "family": "dipole layers between amorphous silica and largely crystalline hafnia", "design": {"dopant": "Ra", "codopant": "Ge", "share": 50}, "added_cations_1e14_per_cm2": {"Ge": 3.63, "Ra": 3.63}, "method": "Learned potentials made this structure. NEP89 quenched the two films, and PET-MAD relaxed them, and then, with every mass set to 25 u, melted the middle of the stack at 5000 K, held it at 3200 K for 4.5 ps, cooled it to 1400 K in 9 ps and then to 100 K, and relaxed it. r²SCAN in our DFT code at 500 eV (PAW, Γ point, dipole correction) then relaxed it for up to 12 steps, towards 0.12 eV/Å. Atoms tagged 0 stayed where the potentials put them, and those tagged 2 moved as one body. The undoped stacks' and crystalline oxides' values were calculated beforehand in our DFT code, with the same PAW files. A threshold shift is the vacuum step of a blank, which is the same stack with a layer of HfO₂, less this stack's.", "check_against_measurements": {"summary": "This method missed its check against measured shifts twice. At first, against the stack with no layer, only three of La, Al, Y, Mg and Sc had the right sign, where four were asked. The blank was brought in after that, and Ti, Ta, Sr and three lanthanides were tried, the last with Y standing in for them in the melt. Differences between layers were then 0.32 V off (root mean square), where 0.25 was allowed and predicting no change gives 0.44. Against the blank, ten of the 11 shifts were too negative, and two of the three measured as positive weren't reproduced. The most negative shift was about twice the largest reported for it, and for the four new elements with negative measured shifts, differences were no better than predicting none. So the check supports a large change's direction, and not its size. Most measured doses are unknown, and two values are inferred from abstracts. The other elements, and the gap, thickness and energy, are unchecked.", "properties": {"threshold shift": {"bar": "missed, with differences between layers 0.32 V off, where 0.25 was allowed and predicting no change gives 0.44, and two of three measured positive shifts not reproduced", "least_change_taken_as_resolved": "0.75 V"}}}, "limits": "There is no silicon channel, gate metal or fixed charge, and the layer was put at the interface by hand. The potentials have no explicit long-range electrostatics. PET-MAD's energies favour large dipoles more than r²SCAN's do, so it probably exaggerates differences between layers. The slab's free faces can set its gap. The melt's height is fixed by an assumed volume for each oxide, which the added thickness mostly repeats.", "zero_of_the_shifts": "The blank only adds HfO₂ to HfO₂, which should shift nothing, yet its vacuum step lies 0.26 ± 0.05 V from that of the stack with no layer, for an unknown cause. So the zero of these shifts is unsure by about that much, and those from the blank were mostly more negative than the measured ones.", "cells": 118, "threshold_shift_V": {"mean": -0.895, "standard_error": 0.082}, "added_thickness_angstrom": {"mean": 3.249, "standard_error": 0.029}, "slab_gap_r2SCAN_plus_HSE06_opening_eV": {"mean": 4.483, "standard_error": 0.071}, "energy_per_cation_from_crystalline_oxide_eV": {"mean": -0.78, "standard_error": 0.044}, "single_cells_shifts_V": [-1.75, -1.53, -0.87, -0.37, -1.41, 1.23, -0.44, -1.04, -0.58, -0.24, -1.23, -1.99, -0.58, -1.53, 0.13, -0.35, -1.72, -1.46, -1.03, -0.6, -1.75, -0.82, 0.3, -0.76, -1.03, -1.54, -1.63, -0.96, -0.99, -0.01, -1.54, -0.66, 0.33, -0.45, -1.55, -1.67, -0.6, 0.25, -1.76, -0.95, 0.8, -0.12, 0.82, -1.41, 1.2, -0.35, -2.17, -1.73, -2.05, -0.15, -0.13, -1.45, -0.92, -1.53, -0.21, -1.58, -3.1, -0.43, -1.18, -1.18, -0.29, -0.15, -1.11, -0.73, -0.7, -0.81, -1.3, -0.86, -0.58, -0.97, -1.34, 0.97, -1.26, -1.13, -1.06, -1.37, 0.82, -1.14, -1.82, -2.33, -1.01, -0.13, -1.86, -0.5, -1.14, -2.55, 0.1, -0.69, -0.37, -0.63, -1.0, -0.31, -1.05, -3.36, 1.17, -0.09, -0.6, -2.02, -0.88, -1.14, -1.24, -0.09, -2.27, -0.48, -2.38, -1.25, -0.68, -0.47, -1.54, -2.09, -1.96, 0.71, -1.28, 0.01, -1.62, -2.03, 1.42, -1.11], "report": "Means over 118 cells, each ± its standard error. Learned potentials melted, quenched and relaxed them, and r²SCAN relaxed their middles further.\nLeft out: 10 because the gap was under 0.2 eV.\nThreshold shift from the blank: −0.89 ± 0.08 V. Single cells scatter by 0.89 V, with quartiles of −1.53, −0.98 and −0.37 V.\nThat is a dipole of −0.33 ± 0.03 D for each added cation, counted positive where the hafnia's side is positive.\nFrom the stack with no layer, the shift would be −0.64 ± 0.08 V. The check against measurements didn't settle which zero is better.\nFormal ionic charges on the same atoms, with no electronic screening, would give −2.10 ± 0.36 V from the blank.\nIn 4 of the cells, HSE06 at fixed atoms moves the shift by −0.02 ± 0.01 V. That isn't included.\nNo measured shift was compared for Ge.\nNo measured shift was compared for Ra.\nGe: effective coordination number 4.0, with Ge–O bonds of 1.76 Å. Of its oxygens, 34% also bind Si and 46% Hf. Its depths have a standard deviation of 1.8 Å.\nRa: effective coordination number 6.0, with Ra–O bonds of 2.81 Å. Of its oxygens, 23% also bind Si and 70% Hf. Its depths have a standard deviation of 1.7 Å.\nAgainst the stack with no layer, Si–O–Si bridges change by +0.2 ± 0.2 a cell, and oxygens on just one Si by −0.2 ± 0.3. Against the blank, whose HfO₂ itself opens about two bridges, they change by +2.2 ± 0.2 and −4.4 ± 0.3.\nCells with an O–O bond: 2.\nThickness added to the stack with no layer: +3.25 ± 0.03 Å. The melt was held 3.01 Å taller, by an assumed 41.5 Å³ for each added cation with its oxygen, so this thickness mostly repeats an input.\nGap of the whole slab: 4.48 ± 0.07 eV, against 5.10 in the blank. It is r²SCAN's mean of 3.42 eV, plus the 1.06 eV that HSE06 adds in 4 of the cells.\nIn r²SCAN the highest filled state lies 94% on O, with 24% in the two unmelted outer layers. In r²SCAN the lowest empty state lies 59% on O, 16% on Ge, 14% on Hf, 6% on Si, with 17% in the two unmelted outer layers. A state's shares are as our DFT code divides it among the atoms, and another division would give other shares.\nEnergy to take in a cation from GeO₂ (space group 136, relaxed in r²SCAN in VASP) and RaO (space group 225, relaxed in r²SCAN in VASP): −0.78 ± 0.04 eV. It includes what the fast quench leaves in the glass.\nr²SCAN's root mean square force on the melted atoms was 0.41 eV/Å before it relaxed them. The largest force left in a cell has a median of 0.10 eV/Å, and is at most 2.87.", "run_times": ["melt and quench of 2 cells with the learned potential PET-MAD, 64 runs (164 atoms): 2,034 to 4,594 s each on 4 vCPUs (AMD EPYC, Intel Xeon).", "r²SCAN relaxation in our DFT code, 128 runs (164 atoms): 271 to 3,019 s each on 16 vCPUs (AMD EPYC, Intel Xeon).", "HSE06 single point in our DFT code, 4 runs (164 atoms): 438 to 837 s each on 16 vCPUs (AMD EPYC, Intel Xeon)."]}